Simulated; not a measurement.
{"formula": "MnIn2Se2S2", "space_group": "R3m", "property": "one free layer's structure and bands, and the energy to peel it off the crystal", "method": {"name": "r²SCAN+rVV10", "program": "dft", "known_error": "Layers with moments or a Hubbard U are all but untested against measurement, and in our tests of r²SCAN+rVV10 on others its exfoliation energies lay within the wide scatter of measurements for three crystals and 35% under the one measurement for a fourth, and of gapless layers only graphene has been compared, whose work function it put 0.3 eV too low."}, "notes": ["The layer is polar, so its work functions are for its lower face and then its upper one, by the heights in its structure.", "The layer's values leave out spin–orbit coupling.", "The free layer keeps the order of spins that it has within the crystal, and no other was tried.", "r²SCAN can give a metal moments that the real one lacks, so the layer's may be false, and so may the bands that it has with them.", "The crystal's spins or orbitals distort it. The bulk structure given here averages that out, but the layer keeps it, and its strain and contacts are counted from the distorted crystal.", "The layer was relaxed with about 14 Å of vacuum between its images, keeping its symmetry, and wasn't tested for distortions or unstable vibrations. Its cell is converged to about 0.3% by its stress, with any steps made between relaxations in fixed cells.", "The space group and the ground state are the bulk crystal's, as are the sizes of the errors in the later notes, though their warnings about the method hold for the layer too.", "The remaining notes are on the crystal's structure and ground state.", "r²SCAN+rVV10 can give a metal moments that are too large, or that the real one lacks, and can choose the wrong order."], "caution": "Some of these results are doubtful; see the notes after them.", "values": {"exfoliation_energy_meV_per_Å2": 30.9, "exfoliation_energy_meV_per_atom": 62, "layer_band_gap_eV": 0.0, "layer_states_at_fermi_level_per_eV_per_atom": 0.15, "layer_band_overlap_eV": 0.32, "layer_work_function_eV": [4.01, 5.95], "layer_step_in_vacuum_level_eV": 1.94, "layer_magnetic_order": "antiferromagnetic", "layer_thickness_between_outermost_nuclei_Å": 9.71, "layer_strain_when_freed_percent": {"least": -1.5, "greatest": -0.4}, "layer_spacing_in_the_crystal_Å": 12.24, "shortest_contact_between_layers_Å": 3.1}, "structure": {"free_layer": {"layer_group_in_its_standard_setting": "cm11", "cell": {"a": 3.98, "b": 6.917, "gamma": 90.0}, "columns": ["element", "x", "y", "height_Å", "moment_within_its_sphere_μB"], "atoms": [["Mn", 0.0, 0.3341, 4.48, -4.01], ["Mn", 0.5, 0.8341, 4.48, 4.01], ["In", 0.0, 0.6637, -3.812, 0.0], ["In", 0.5, 0.1637, -3.812, 0.0], ["In", 0.0, 0.0009, 0.379, 0.0], ["In", 0.5, 0.5009, 0.379, 0.0], ["Se", 0.0, 0.6672, -1.266, 0.0], ["Se", 0.5, 0.1672, -1.266, 0.0], ["Se", 0.0, 0.3337, 1.739, 0.0], ["Se", 0.5, 0.8337, 1.739, 0.0], ["S", 0.0, 0.9968, -4.857, 0.0], ["S", 0.5, 0.4968, -4.857, 0.0], ["S", 0.0, 0.0031, 4.857, 0.0], ["S", 0.5, 0.5031, 4.857, 0.0]], "relaxed_in": "r²SCAN+rVV10"}, "bulk_crystal": {"cell": {"a": 4.026, "c": 36.718}, "sites": [["Mn", "3a", 0, 0, 0], ["In", "3a", 0, 0, 0.2229], ["In", "3a", 0, 0, 0.4427], ["Se", "3a", 0, 0, 0.5129], ["Se", "3a", 0, 0, 0.9268], ["S", "3a", 0, 0, 0.0844], ["S", "3a", 0, 0, 0.3452]], "relaxed_in": "r²SCAN+rVV10", "starting_structure": "a calculated one from the Alexandria database"}}, "ground_state": {"method": "r²SCAN+rVV10", "program": "dft", "energy_above_hull_meV_per_atom": 80, "magnetic_order": "antiferromagnetic"}, "notes_on_the_results": {"notes": ["The layer's bands overlap only slightly, and the method makes gaps too narrow, so the real layer may have one.", "The cell given is the layer's magnetic one, with 2 times the area of its chemical cell.", "The shortest contact between the crystal's layers is Mn–S, which may be partly a chemical bond, unlike those in the van der Waals crystals of our tests.", "The remaining notes are on the crystal's structure and ground state.", "A non-collinear magnetic order, of which none was calculated, is likely to be lower.", "In its magnetic order, a distortion strains the crystal by up to 0.4% and shifts atoms by up to 0.02 Å, which is averaged out in the structure that is given.", "The ground state's bands, in r²SCAN+rVV10, touch or overlap only slightly, and that functional can close a real gap."]}, "run_times": {"this_property": ["r²SCAN+rVV10 single point, 9 runs (14 atoms, spin-polarised): from 37 s (112 k-points, cell with vacuum) to 3.8 min (672 k-points) on 16 vCPUs, summing to 16 min.", "r²SCAN+rVV10 relaxation in a fixed cell, 4 runs (14 atoms, 112 k-points, spin-polarised, cell with vacuum): from 37 s (5 steps) to 55 s (6 steps) on 16 vCPUs (AMD EPYC), summing to 3.0 min.", "r²SCAN+rVV10 single point with band energies, 3 runs (14 atoms, 112 k-points, spin-polarised, cell with vacuum): from 38 s (bands at 35 k-points) to 2.3 min (bands at 39 k-points) on 16 vCPUs, summing to 4.2 min.", "Together these used 6.1 vCPU-hours."]}}